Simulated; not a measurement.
{"subject": "Diffusion of one Cu adatom on one layer of pseudomorphic Mo on Ta(110)", "series": ["Adatoms on one layer of pseudomorphic Mo on Ta(110), in which the adatom changes", "Cu adatoms on Ta(110), with a pseudomorphic cap beneath them, in which the cap changes"], "substrate": "The cell has Mo₁₆Ta₄₈ and one adatom, in 11.41 × 11.41 Å at 109°, and is 22.5 Å high. It was cut from the bcc crystal (a = 3.294 Å in r²SCAN+rVV10), with close-packed rows along x, and its lowest 32 atoms are held. The added element's arrangement is a chosen model, begun on the sites that continue the metal's own stacking, and wasn't compared with others, such as mixed, clustered or misfitted ones. The clean slab was relaxed in each semilocal method, also from one random shake, which found nothing lower by over 0.02 eV. No other reconstruction was tried, whatever the real face does.", "method": {"r²SCAN+rVV10": "Plane-wave PAW in the DFT code, with a cutoff of 450 eV (the middle of a smooth one), 3 × 3 k-points centred on Γ, Gaussian smearing of 0.15 eV extrapolated to zero, and a dipole correction. Sites and saddles were run without spin, unless a test of each found a lower magnetic state. Each site and saddle is converged to 0.03 eV/Å on DFT's own forces, and each saddle's DFT curvature along its path is negative or nearly zero, unless a doubt says otherwise. Forces had an SCF tolerance of 1e-6 eV an atom, which is looser than the default. Each energy had the default, and the program's search for lower electronic states.", "PBEsol": "Converged in the same way at its own lattice constant (-0.4%), with a cutoff of 420 eV. Its points began at r²SCAN+rVV10's, and it had no search of its own for other sites or paths.", "RPBE": "Converged in the same way at its own lattice constant (+1.4%), with a cutoff of 420 eV. Its points began at r²SCAN+rVV10's, and it had no search of its own for other sites or paths.", "search": "The learned potential PET-MAD-S v1.6.0 and then PET-OMat-S v1.0.0, corrected to this case's 14 r²SCAN+rVV10 points, proposed the structures. From 6 unlike places it found 1 site and traced 2 paths between sites, and 6 exchanges with one surface atom, of which DFT followed the lowest if it came within about 0.6 eV of the hops. Every energy here is DFT's, but which sites a saddle joins, and the stability of each point in other directions, rest on that corrected potential. An exchange that DFT didn't follow can still end far below the adatom's lowest site.", "left_out": "The energies have no zero-point or thermal part, and no spin–orbit coupling. The cell is neutral, and the surface has no defects but those named."}, "known_errors": ["No measurement on a strained, capped, alloyed or partly covered metal was compared. Against 87 measured barriers on flat faces, mostly of metals, r²SCAN+rVV10's median error is 26% (0.08 eV), more often too high than too low, which misses our mark of 20%. Between cases that share an adatom or a substrate and differ by over 0.1 eV, it has the right order in 169 of 186 pairs, with a mean error of 47% of the mean difference. The measurements have errors too, and those of different laboratories sometimes differ severalfold. On the 67 that all three have, the median errors are 25% in r²SCAN+rVV10, 26% in PBEsol and 19% in RPBE.", "Against 26 measured adsorption energies of metal atoms, nearly all on metals, r²SCAN+rVV10's median error is 26% (0.53 eV; always guessing the measured median gives 15%), and it binds too strongly in 21. That misses our mark of 10%.", "A harder search from other starts, begun on another potential, was made for 24 random cases of this sort. It changed none of 31 barriers by over 0.03 eV, and 2 more had a value in only one of the searches. Rearranged structures are only met by chance, and it met one over 0.1 eV below the usual search's lowest in 1 of those cases. In one its lowest site was 1.6 eV (20%) higher.", "In 15 random cases on flat metals, two more layers with a finer k-mesh and more vacuum changed barriers by a mean of 0.01 eV (2% of their mean size) and at most 0.03 eV, and adsorption energies by a mean of 0.04 eV (1% or less of their mean size) and at most 0.14 eV. In 1 case the larger cell gave no barrier. In one more the two cells' lowest sites were unlike structures, 2.8 eV apart.", "In 11 random cases on flat metals, a wider cell changed barriers by a mean of 0.01 eV (3% of their mean size) and at most 0.07 eV, and adsorption energies by a mean of 0.04 eV (1% of their mean size) and at most 0.11 eV. In one more the two cells' lowest sites were unlike structures, 1.1 eV apart."], "meanings": "An adsorption energy is from the clean slab and the free atom, and is negative where the atom binds. A barrier for hopping is the highest saddle on the lowest route that was found from the adatom's lowest site to a copy of it, less that site's energy. A structure counts as rearranged, and not as a site, if an atom of the slab has left its place, or if the adatom lies over 2 Å below where it would touch the slab from above (by covalent radii).", "energies_eV": {"barrier for hopping, in the easiest direction": {"r²SCAN+rVV10": 0.29, "PBEsol": 0.308, "RPBE": 0.244}, "adsorption energy": {"r²SCAN+rVV10": -3.607, "PBEsol": -3.596, "RPBE": -2.801}}, "agreement_between_methods": ["The barrier for hopping spans 0.064 eV among these 3 methods, or 23% of their mean size.", "The adsorption energy spans 0.806 eV among these 3 methods, or 24% of their mean size.", "They agree on the sign of each energy that more than one of them gives."], "rates_per_second": {"about": "At 25, 100, 250 and 400 °C, for crossing one copy of that saddle from the site that its barrier counts from, by transition-state theory with no tunnelling or recrossing. Every method takes r²SCAN+rVV10's prefactors, which treat the adatom alone, on a held slab, as a quantum harmonic oscillator. The prefactors haven't been checked against measurements, and an error of 0.1 eV in a barrier changes a rate 49-fold at 25 °C and 5.6-fold at 400 °C.", "hopping, in the easiest direction": {"prefactor": "1.6e12, 1.6e12, 1.6e12, 1.6e12 (from vibrations of 1.6, 4.0 and 4.8 THz at the site, and 3.8 and 5.1 THz across the saddle)", "r²SCAN+rVV10": "2.0e7, 1.9e8, 2.5e9, 1.1e10", "PBEsol": "9.8e6, 1.1e8, 1.7e9, 7.8e9", "RPBE": "1.2e8, 8.0e8, 7.0e9, 2.3e10", "fastest_over_slowest": "12, 7.3, 4.1, 3"}}, "routes_in_r²SCAN+rVV10": {"barrier for hopping, in the easiest direction": "Routes of this height span the whole plane. On the corrected potential one of them has 2 moves, of 0.6 and 2.4 Å, and advances by (2.8, 0.0) Å."}, "sites_and_saddles_in_r²SCAN+rVV10": {"lowest site": {"place": "0.3 Å from a long bridge (the lattice's own site)", "nearest_neighbours_A": "2 Mo at 2.50, 1 Mo at 2.72", "height_over_the_clean_slab's_outermost_atom_A": 1.75, "most_displaced_atom_of_the_slab": "Mo, by 0.13 Å", "adatom's_Bader_charge_e": -0.32, "adatom's_Hirshfeld_moment_muB": 0.0, "change_in_the_work_function_eV": -0.12, "atoms_around_the_adatom_A": "Cu 0.00 0.00 0.00; Mo 1.30 1.25 -1.73; Mo -0.75 -1.65 -1.73; Mo -1.74 1.23 -1.70; Mo 2.15 -1.52 -1.72; Ta 0.25 -0.17 -3.78"}, "saddle of the hop": {"energy_over_the_lowest_site_eV": 0.29, "place": "a short bridge", "nearest_neighbours_A": "2 Mo at 2.47", "height_over_the_clean_slab's_outermost_atom_A": 1.87, "most_displaced_atom_of_the_slab": "Mo, by 0.19 Å", "adatom's_Bader_charge_e": -0.3, "adatom's_Hirshfeld_moment_muB": 0.0, "change_in_the_work_function_eV": -0.15, "adatom's_rough_share_of_the_motion_along_the_path": 0.96, "atoms_around_the_adatom_A": "Cu 0.00 0.00 0.00; Mo 0.57 -1.52 -1.86; Mo -0.57 1.51 -1.86; Mo 2.36 1.30 -1.82; Mo -2.36 -1.31 -1.82; Mo 3.32 -1.37 -1.86; Mo -3.32 1.36 -1.86; Ta 1.42 0.00 -3.91; Ta -1.43 0.00 -3.91"}}, "clean_surface": {"work_function_eV": {"r²SCAN+rVV10": 4.53, "PBEsol": 4.52, "RPBE": 4.25}, "top_layer's_d_band_centre_from_the_Fermi_level_eV": {"r²SCAN+rVV10": {"Mo": 0.21}}}, "free_atom": {"moment_muB": {"r²SCAN+rVV10": 1.0, "PBEsol": 1.0, "RPBE": 1.0}}, "run_times": ["r²SCAN+rVV10 relaxation of a bulk metal in the DFT code (1 atoms): 12 s on 8 vCPUs (AMD EPYC).", "r²SCAN+rVV10 relaxation of a clean slab (64 atoms): 757 s on 16 vCPUs (AMD EPYC).", "search for sites and paths on the learned potential PET-MAD-S v1.6.0 (65 atoms): 246 s on 8 vCPUs (AMD EPYC).", "r²SCAN+rVV10 single points that steer the search in the DFT code, 2 runs (65 atoms): 84 to 182 s each on 16 vCPUs (AMD EPYC).", "search for sites and paths on the learned potential PET-OMat-S v1.0.0, corrected to the DFT points so far, 2 runs (65 atoms): 159 to 247 s each on 8 vCPUs (AMD EPYC, Intel Xeon).", "r²SCAN+rVV10 points that settle a minimum, and its search for lower states, in the DFT code (65 atoms): 1,123 s on 16 vCPUs (AMD EPYC).", "r²SCAN+rVV10 points that settle a saddle, and its search for lower states, in the DFT code (65 atoms): 1,115 s on 16 vCPUs (AMD EPYC).", "r²SCAN+rVV10 single point of a clean slab, with the search for lower states, in the DFT code (64 atoms): 1,065 s on 16 vCPUs (AMD EPYC).", "r²SCAN+rVV10 states of a free atom in the DFT code (1 atoms): 31 s on 8 vCPUs (AMD EPYC).", "r²SCAN+rVV10 single points for the adatom's vibrations in the DFT code, 2 runs (65 atoms): 342 to 728 s each on 16 vCPUs (AMD EPYC, AMD EPYC 9755).", "PBEsol relaxation of a bulk metal in the DFT code (1 atoms): 8 s on 8 vCPUs (AMD EPYC).", "PBEsol relaxation of a clean slab, 2 runs (64 atoms): 21 to 402 s each on 16 vCPUs (AMD EPYC).", "PBEsol single point of a clean slab, with the search for lower states, in the DFT code (64 atoms): 351 s on 16 vCPUs (AMD EPYC).", "PBEsol states of a free atom in the DFT code (1 atoms): 11 s on 8 vCPUs (AMD EPYC).", "PBEsol points that settle a minimum, and its search for lower states, in the DFT code (65 atoms): 427 s on 16 vCPUs (AMD EPYC).", "PBEsol points that settle a saddle, and its search for lower states, in the DFT code (65 atoms): 465 s on 16 vCPUs (AMD EPYC).", "RPBE relaxation of a bulk metal in the DFT code (1 atoms): 9 s on 8 vCPUs (AMD EPYC).", "RPBE relaxation of a clean slab, 2 runs (64 atoms): 42 to 372 s each on 16 vCPUs (AMD EPYC).", "RPBE single point of a clean slab, with the search for lower states, in the DFT code (64 atoms): 581 s on 16 vCPUs (Intel Xeon).", "RPBE states of a free atom in the DFT code (1 atoms): 11 s on 8 vCPUs (AMD EPYC).", "RPBE points that settle a minimum, and its search for lower states, in the DFT code (65 atoms): 619 s on 16 vCPUs (AMD EPYC).", "RPBE points that settle a saddle, and its search for lower states, in the DFT code (65 atoms): 1,050 s on 16 vCPUs (Intel Xeon)."]}